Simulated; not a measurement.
{"formula": "TaFeOsGa", "space_group": "F-43m", "property": "relaxed structure and formation energy", "method": {"name": "r²SCAN", "program": "dft", "known_error": "On alloys and other crystals with few anions or none in our tests, it missed measured formation enthalpies by 0.05 eV per atom and volumes by 1.5% on average. Its competing phases and elements may have used any of our builds. Put on one zero, their energies agreed within 0.13 meV per atom in nine of ten, but about one magnetic run in fifty ended in another state."}, "notes": ["A learned potential took the relaxation's first steps, and DFT finished it. No distortion of lower symmetry was looked for, except any that an order of spins or orbitals brings, so the crystal may be unstable against one.", "The values with spin–orbit coupling rest on a further run, with no atom moved. All the others leave it out.", "The hull is built from a list of measured and predicted phases of these elements, in the same method. Most of those were relaxed by a learned potential and then loosely by DFT, which in a few left the potential's cell as it was.", "In our tests the cohesive energies of 22 transition metals missed by 0.4 eV per atom on average, and a compound carries its elements' errors in proportion.", "Our list of phases has no other structure of this formula, so none was compared.", "r²SCAN puts the magnetic metals Cr, Fe and Co too low in energy beside many of their compounds, so one that has been made can seem unstable, most of all where that element is among its competing phases. In our tests, the formation energies of CoSb, Co₂P, Zr₂Co, HfCo₂, FeGe, FeSi and Cr₃Si lay about 0.1 to 0.2 eV per atom above measured ones, but those of Pt's alloys with Cr or Fe (CrPt₃, FePt, FePt₃ and Fe₃Pt) lay about as far below.", "In an intermetallic compound, boride, carbide or silicide of a transition metal, the gap in r²SCAN can be too wide as well as too narrow."], "caution": "Some of these results are doubtful; see the notes after them.", "structure": {"cell": {"a": 6.062}, "sites": [["Ta", "4a", 0, 0, 0], ["Fe", "4c", 0.25, 0.25, 0.25], ["Os", "4d", 0.75, 0.75, 0.75], ["Ga", "4b", 0.5, 0.5, 0.5]], "relaxed_in": "r²SCAN", "before_relaxation": {"source": "a calculated one from the Open Quantum Materials Database", "space_group": "F-43m", "cell": {"a": 6.102}, "sites": [["Ta", "4a", 0, 0, 0], ["Fe", "4c", 0.25, 0.25, 0.25], ["Os", "4d", 0.75, 0.75, 0.75], ["Ga", "4b", 0.5, 0.5, 0.5]]}}, "values": {"formation_energy_eV_per_atom": -0.257, "energy_above_hull_meV_per_atom": 43, "cohesive_energy_eV_per_atom": 6.15, "band_gap_eV": 0.42, "gap_is_direct": false, "least_direct_gap_eV": 0.49, "density_g_per_cm3": 14.81, "volume_Å3_per_atom": 13.93, "magnetic_order": "none", "formation_energy_with_spin_orbit_eV_per_atom": -0.256, "band_gap_with_spin_orbit_eV": 0.38, "least_direct_gap_with_spin_orbit_eV": 0.52, "dimensions_of_bonding": 3, "is_polar": false, "nearest_neighbours_Å": {"Fe–Ga": 2.63, "Ta–Os": 2.63}, "neighbours": {"Ta": "4 Os at 2.63 Å, 4 Fe at 2.63 Å and 6 Ga at 3.03 Å", "Fe": "4 Ga at 2.63 Å, 4 Ta at 2.63 Å and 6 Os at 3.03 Å", "Os": "4 Ta at 2.63 Å, 4 Ga at 2.63 Å and 6 Fe at 3.03 Å", "Ga": "4 Fe at 2.63 Å, 4 Os at 2.63 Å and 6 Ta at 3.03 Å"}, "lowest_mixture_of_other_formulas": [{"formula": "Os2TaGa", "space_group": "Fm-3m", "share_of_atoms": 0.5, "formation_energy_eV_per_atom": -0.393, "structure_is_from": "the Materials Project"}, {"formula": "Fe3Ga", "space_group": "Pm-3m", "share_of_atoms": 0.208, "formation_energy_eV_per_atom": -0.126, "structure_is_from": "the Materials Project"}, {"formula": "Ta2Fe3Ga", "space_group": "P6_3/mmc", "share_of_atoms": 0.188, "formation_energy_eV_per_atom": -0.21, "structure_is_from": "Alexandria"}, {"formula": "Ta3Ga2", "space_group": "P4/mbm", "share_of_atoms": 0.104, "formation_energy_eV_per_atom": -0.364, "structure_is_from": "the Materials Project"}], "energy_above_that_mixture_meV_per_atom": 43}, "notes_on_the_results": {"notes": ["With a gap as narrow as this crystal's, r²SCAN can put the wrong valley lowest, as it does in Ge.", "The formation energy is relative to bcc Ta, ferromagnetic bcc Fe, hcp Os and α-Ga.", "No lower state came from starting with parallel or opposed spins.", "The band gap is indirect, from Γ to X. The least direct gap lies at Γ."]}, "run_times": {"relaxation_and_ground_state": ["The learned potential PET-OMat, first guess at the structure, which DFT may not use (4 atoms): 14 s on 4 vCPUs (AMD EPYC).", "r²SCAN single point, 6 runs: from 5 s (4 atoms, 864 k-points) to 31 s (8 atoms, 256 k-points, spin-polarised, light settings) on 4 vCPUs (Intel Xeon), summing to 66 s.", "r²SCAN relaxation, 3 runs (4 atoms): from 10 s (7×7×7 k-mesh, 4 steps) to 25 s (9×9×9 k-mesh, spin-polarised, 6 steps) on 4 vCPUs (Intel Xeon), summing to 56 s.", "r²SCAN relaxation, 2 runs (8 atoms, 294 k-points, spin-polarised, 7 steps): 22 to 25 s each on 16 vCPUs (Intel Xeon).", "r²SCAN single point, 2 runs (spin-polarised, light settings): 16 s (4 atoms, 8×8×8 k-mesh) and 55 s (8 atoms, 256 k-points) on 4 vCPUs (Intel Xeon).", "r²SCAN single point with band energies, 2 runs (4 atoms, 7×7×7 k-mesh): 7 s (bands at 6 k-points) and 12 s (bands at 84 k-points) on 4 vCPUs (Intel Xeon).", "r²SCAN+SOC single point with band energies (4 atoms, 6×6×6 k-mesh, bands at 9 k-points): 11 s on 4 vCPUs (Intel Xeon).", "Together these used 28 vCPU-minutes."]}}